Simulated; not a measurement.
{"formula": "C17H11BCl2F2N2O2", "space_group": "P-1", "property": "electric field gradients and quadrupole couplings", "method": {"name": "r²SCAN+rVV10", "program": "dft", "known_error": "In our tests on 74 crystals, 83 quadrupole couplings of various elements lay typically 10% from the measured ones, and within 25% four times in five, though small ones can be far off."}, "notes": ["The gradients are for atoms at rest. Vzz is the tensor's principal value of largest size. A coupling is the size of eQVzz/h, for the isotope's tabulated quadrupole moment Q (Stone, IAEA, INDC(NDS)-0833, 2021). A site's number counts its element's sites in the structure's order.", "Our tests had no ²H, and no ¹⁴N in a molecule. Where water or a CH₃, NH₃ or NH₄ group turns, a measured coupling is an average, and can be far smaller."], "caution": "Some of these results are doubtful; see the notes after them.", "values": {"sites": {"C1": {"Vzz_1e21_V_per_m2": 3.17, "asymmetry": 0.22}, "C2": {"Vzz_1e21_V_per_m2": -1.93, "asymmetry": 0.62}, "C3": {"Vzz_1e21_V_per_m2": 3.59, "asymmetry": 0.08}, "C4": {"Vzz_1e21_V_per_m2": 1.63, "asymmetry": 0.81}, "C5": {"Vzz_1e21_V_per_m2": -2.27, "asymmetry": 0.92}, "C6": {"Vzz_1e21_V_per_m2": 2.57, "asymmetry": 0.6}, "C7": {"Vzz_1e21_V_per_m2": 2.56, "asymmetry": 0.26}, "C8": {"Vzz_1e21_V_per_m2": 3.25, "asymmetry": 0.12}, "C9": {"Vzz_1e21_V_per_m2": -1.94, "asymmetry": 0.63}, "C10": {"Vzz_1e21_V_per_m2": 2.68, "asymmetry": 0.28}, "C11": {"Vzz_1e21_V_per_m2": 3.15, "asymmetry": 0.24}, "C12": {"Vzz_1e21_V_per_m2": 1.61, "asymmetry": 0.78}, "C13": {"Vzz_1e21_V_per_m2": 2.26, "asymmetry": 0.7}, "C14": {"Vzz_1e21_V_per_m2": -2.21, "asymmetry": 0.75}, "C15": {"Vzz_1e21_V_per_m2": 3.36, "asymmetry": 0.09}, "C16": {"Vzz_1e21_V_per_m2": -3.41, "asymmetry": 0.88}, "C17": {"Vzz_1e21_V_per_m2": 4.95, "asymmetry": 0.01}, "H1": {"Vzz_1e21_V_per_m2": 2.92, "asymmetry": 0.04, "isotope": "2H", "quadrupole_coupling_size_MHz": 0.202, "highest_NQR_line_MHz": 0.153}, "H2": {"Vzz_1e21_V_per_m2": 2.93, "asymmetry": 0.08, "isotope": "2H", "quadrupole_coupling_size_MHz": 0.203, "highest_NQR_line_MHz": 0.156}, "H3": {"Vzz_1e21_V_per_m2": 2.97, "asymmetry": 0.05, "isotope": "2H", "quadrupole_coupling_size_MHz": 0.205, "highest_NQR_line_MHz": 0.156}, "H4": {"Vzz_1e21_V_per_m2": 2.72, "asymmetry": 0.06, "isotope": "2H", "quadrupole_coupling_size_MHz": 0.188, "highest_NQR_line_MHz": 0.144}, "H5": {"Vzz_1e21_V_per_m2": 2.99, "asymmetry": 0.05, "isotope": "2H", "quadrupole_coupling_size_MHz": 0.207, "highest_NQR_line_MHz": 0.158}, "H6": {"Vzz_1e21_V_per_m2": 2.77, "asymmetry": 0.06, "isotope": "2H", "quadrupole_coupling_size_MHz": 0.191, "highest_NQR_line_MHz": 0.146}, "H7": {"Vzz_1e21_V_per_m2": 2.96, "asymmetry": 0.06, "isotope": "2H", "quadrupole_coupling_size_MHz": 0.204, "highest_NQR_line_MHz": 0.157}, "H8": {"Vzz_1e21_V_per_m2": 2.8, "asymmetry": 0.09, "isotope": "2H", "quadrupole_coupling_size_MHz": 0.194, "highest_NQR_line_MHz": 0.15}, "H9": {"Vzz_1e21_V_per_m2": 2.86, "asymmetry": 0.04, "isotope": "2H", "quadrupole_coupling_size_MHz": 0.198, "highest_NQR_line_MHz": 0.15}, "H10": {"Vzz_1e21_V_per_m2": 2.7, "asymmetry": 0.1, "isotope": "2H", "quadrupole_coupling_size_MHz": 0.187, "highest_NQR_line_MHz": 0.145}, "H11": {"Vzz_1e21_V_per_m2": 2.75, "asymmetry": 0.11, "isotope": "2H", "quadrupole_coupling_size_MHz": 0.19, "highest_NQR_line_MHz": 0.148}, "B": {"Vzz_1e21_V_per_m2": -0.132, "asymmetry": 0.11, "isotope": "11B", "quadrupole_coupling_size_MHz": 0.129, "highest_NQR_line_MHz": 0.065}, "O1": {"Vzz_1e21_V_per_m2": 15.8, "asymmetry": 0.39, "isotope": "17O", "quadrupole_coupling_size_MHz": 9.77, "highest_NQR_line_MHz": 2.85}, "O2": {"Vzz_1e21_V_per_m2": -14.8, "asymmetry": 0.01, "isotope": "17O", "quadrupole_coupling_size_MHz": 9.15, "highest_NQR_line_MHz": 2.74}, "N1": {"Vzz_1e21_V_per_m2": 4.5, "asymmetry": 0.56, "isotope": "14N", "quadrupole_coupling_size_MHz": 2.22, "highest_NQR_line_MHz": 1.98}, "N2": {"Vzz_1e21_V_per_m2": 4.46, "asymmetry": 0.54, "isotope": "14N", "quadrupole_coupling_size_MHz": 2.2, "highest_NQR_line_MHz": 1.95}, "Cl1": {"Vzz_1e21_V_per_m2": 35.9, "asymmetry": 0.2, "Vzz_axis": "towards a neighbouring C", "isotope": "35Cl", "quadrupole_coupling_size_MHz": 70.8, "highest_NQR_line_MHz": 35.6}, "Cl2": {"Vzz_1e21_V_per_m2": 36.2, "asymmetry": 0.21, "Vzz_axis": "towards a neighbouring C", "isotope": "35Cl", "quadrupole_coupling_size_MHz": 71.6, "highest_NQR_line_MHz": 36.1}, "F1": {"Vzz_1e21_V_per_m2": 15.2, "asymmetry": 0.06}, "F2": {"Vzz_1e21_V_per_m2": 14.9, "asymmetry": 0.07}}}, "structure": {"cell": {"a": 7.743, "b": 10.236, "c": 10.166, "alpha": 95.57, "beta": 102.99, "gamma": 96.59}, "sites": [["C", "2i", 0.0033, 0.0112, 0.1774], ["C", "2i", 0.0174, 0.6373, 0.7463], ["C", "2i", 0.0313, 0.7672, 0.7145], ["C", "2i", 0.0578, 0.5572, 0.18], ["C", "2i", 0.0666, 0.4306, 0.7401], ["C", "2i", 0.0791, 0.14, 0.2371], ["C", "2i", 0.0876, 0.4265, 0.1752], ["C", "2i", 0.1085, 0.9248, 0.1318], ["C", "2i", 0.1455, 0.8075, 0.6324], ["C", "2i", 0.1724, 0.9286, 0.5794], ["C", "2i", 0.2625, 0.1802, 0.2504], ["C", "2i", 0.2868, 0.9145, 0.4941], ["C", "2i", 0.2907, 0.9647, 0.1451], ["C", "2i", 0.328, 0.7847, 0.4971], ["C", "2i", 0.3667, 0.0932, 0.2044], ["C", "2i", 0.409, 0.8735, 0.1026], ["C", "2i", 0.4233, 0.6546, 0.0131], ["H", "2i", 0.0473, 0.8265, 0.0832], ["H", "2i", 0.1176, 0.6354, 0.134], ["H", "2i", 0.1116, 0.0152, 0.6014], ["H", "2i", 0.139, 0.0197, 0.8374], ["H", "2i", 0.1759, 0.381, 0.1226], ["H", "2i", 0.3234, 0.2785, 0.2996], ["H", "2i", 0.3355, 0.9861, 0.4351], ["H", "2i", 0.3273, 0.5709, 0.9568], ["H", "2i", 0.5086, 0.1229, 0.2148], ["H", "2i", 0.4994, 0.3723, 0.8922], ["H", "2i", 0.5123, 0.6896, 0.951], ["B", "2i", 0.2607, 0.5761, 0.6164], ["O", "2i", 0.3173, 0.7549, 0.0435], ["O", "2i", 0.4302, 0.0998, 0.8797], ["N", "2i", 0.114, 0.5459, 0.6964], ["N", "2i", 0.245, 0.7197, 0.5796], ["Cl", "2i", 0.1569, 0.2917, 0.7046], ["Cl", "2i", 0.4663, 0.714, 0.4132], ["F", "2i", 0.2316, 0.4867, 0.5011], ["F", "2i", 0.4284, 0.5729, 0.7015]], "relaxed_in": "r²SCAN+rVV10", "starting_structure": "a measured one from the Crystallography Open Database"}, "ground_state": {"method": "r²SCAN+rVV10", "program": "dft", "energy_above_hull_meV_per_atom": 299, "magnetic_order": "none"}, "notes_on_the_results": {"notes": ["By Löwdin's projections, Cl1's p orbital along the axis of Vzz holds 1.25 electrons, and the two across it 1.91 each on average; Cl2's p orbital along the axis of Vzz holds 1.24 electrons, and the two across it 1.91 each on average. These counts move charge from anions to cations, so they compare only between sites with like neighbours, and to about 0.03 electron. In our tests such counts followed large changes of a gradient, but not always those of about 10%.", "Where the asymmetry is near 1, Vzz's sign and axis say little.", "The remaining notes are on the crystal's structure and ground state.", "In our tests on crystals of molecules, so narrow a gap in r²SCAN+rVV10 was typically 25 to 40% narrower than HSE06's, which may itself be too narrow."]}, "run_times": {"this_property": ["r²SCAN+rVV10 single point with electric field gradients (74 atoms, 60 k-points): 51 s on 16 vCPUs (Intel Xeon).", "r²SCAN+rVV10 single point (74 atoms, 60 k-points): 79 s on 16 vCPUs (Intel Xeon).", "Together these used 35 vCPU-minutes."]}}